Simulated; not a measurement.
{"formula": "GaTe", "space_group": "R3m", "property": "band gap under pressure", "method": {"name": "r²SCAN+rVV10, from cells of slightly less and more volume with the shape and atoms relaxed, at 0 K", "program": "dft", "known_error": "In our tests of r²SCAN on nine mostly stiff crystals without moments, the gap's dE/d ln V was on average 1.0 eV from the measured one and its dE/dP 7 meV per GPa, though a soft crystal's error per GPa can be many times that."}, "notes": ["Its molecules, chains or layers are only weakly bound to one another, so the modulus, and any slope per GPa, is rough.", "The slopes leave out spin–orbit coupling, which can change them.", "The remaining notes are on the crystal's structure and ground state.", "Without spin–orbit coupling, a narrow gap in r²SCAN+rVV10 of a compound of Sb, Te, Hg or Tl can be too wide as well as too narrow."], "structure": {"cell": {"a": 4.071, "c": 25.381}, "sites": [["Ga", "3a", 0, 0, 0], ["Ga", "3a", 0, 0, 0.0956], ["Te", "3a", 0, 0, 0.2839], ["Te", "3a", 0, 0, 0.4785]], "relaxed_in": "r²SCAN+rVV10", "starting_structure": "a calculated one from the Alexandria database"}, "values": {"gap_slope_with_pressure_meV_per_GPa": -233, "gap_slope_with_log_volume_eV": 5.22, "least_direct_gap_slope_with_log_volume_eV": 1.31, "hydrostatic_bulk_modulus_GPa": 22.4}, "measured": ["Measured on GaTe (C2/m): bulk modulus 36.1 GPa (high-pressure diffraction)."], "ground_state": {"method": "r²SCAN+rVV10", "program": "dft", "energy_above_hull_meV_per_atom": 0, "band_gap_eV": 0.6, "band_gap_with_spin_orbit_eV": 0.51, "magnetic_order": "none"}, "notes_on_the_results": {"notes": ["With 2% less and more volume (steps of 0.02 in ln V), and the shape and atoms relaxed, the pressure changes by +0.50 and −0.40 GPa, which is a bulk modulus of 22.4 GPa. Each 1% of volume changes a by 0.15% and c by 0.69%.", "The r²SCAN+rVV10 gap changes by −106 meV when squeezed and by +103 meV when stretched, so dE/d ln V is 5.22 eV and dE/dP is −233.1 meV per GPa.", "The least direct gap changes by −27 meV when squeezed and by +25 meV when stretched, so its dE/d ln V is 1.31 eV and its dE/dP is −58.6 meV per GPa."]}, "run_times": {"this_property": ["r²SCAN+rVV10 relaxation in a fixed cell, 7 runs (4 atoms, 392 k-points): from 11 s (1 step) to 26 s (5 steps) on 4 vCPUs (AMD EPYC), summing to 2.1 min.", "r²SCAN+rVV10 single point with band energies, 3 runs (4 atoms, 242 k-points, bands at 39 k-points): 10 to 13 s each on 4 vCPUs (AMD EPYC), summing to 34 s.", "Together these used 11 vCPU-minutes."]}}